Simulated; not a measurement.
{"formula": "Y2NICl2", "space_group": "C2/m", "property": "orbital make-up of the electronic states", "method": {"name": "r²SCAN+rVV10, with Löwdin's projections of the states", "program": "our DFT code", "known_error": "In our tests on 61 crystals, our DFT code and VASP agreed within 0.05 eV on a centre and 1 point on a share nine times in ten, but another choice of orbitals often changes a share by 10 to 60% of itself, and typically moves a centre by 0.1 eV, or by 0.3 for an early metal's d and 0.7 for a metal's p."}, "notes": ["Our DFT code projects the states on free atoms' orbitals, made orthogonal by Löwdin's method, and our own script averages over energy, so counts and shares are approximate.", "A shell's centre is the mean energy of the middle 80% of its filled states, over all its element's atoms, and its marks are the means around their 10% and 90% points. Its count includes its share of the bonds, so a formally empty shell has one too.", "What a shell has below the lowest energy that is counted, as in the 2s bands of N, O and F, is left out, so its count can be short.", "Energies are from the valence-band top, and states are counted down to −12 eV. A shell may have gaps between its marks, so its centre is a mean and needn't be a level. Weight in a distant band can pull a mark far out, and the centre too.", "The shares of the highest filled and the lowest empty state are means over any states that are degenerate with them. Those within 0.3 eV can differ, since a flatter band nearby can outweigh that state.", "The rest of the states lies in shells that aren't named, such as most elements' outer s, or in no orbital, as between the atoms. Most metals' empty p shells aren't projected on, so their neighbours' counts and shares take in part of that weight.", "The d shell of Y is wide enough to take in part of the neighbours' states, so its weight in the filled states can be too high.", "These states are calculated without spin–orbit coupling, which would split I 5p.", "The remaining notes are on the crystal's structure and ground state.", "The gap of a halide in r²SCAN+rVV10 is typically 25 to 35% too narrow, by our tests."], "caution": "The crystal's structure or ground state is in some doubt; see the notes after the results.", "structure": {"cell": {"a": 19.086, "b": 3.854, "c": 12.171, "beta": 133.01}, "sites": [["Y", "4i", 0.0798, 0, 0.1875], ["Y", "4i", 0.3576, 0, 0.0039], ["N", "4i", 0.0805, 0, 0.0061], ["I", "4i", 0.2472, 0, 0.6525], ["Cl", "4i", 0.1648, 0, 0.8469], ["Cl", "4i", 0.4632, 0, 0.7079]], "relaxed_in": "r²SCAN+rVV10", "starting_structure": "a calculated one, made by putting other elements into a structure from the Materials Project or the Crystallography Open Database and relaxing it with the learned potential PET-OMat"}, "values": {"filled_shells": {"Y 4d": {"electrons_per_atom": 1.6, "centre_eV": -2.51, "lower_mark_eV": -8.5, "upper_mark_eV": -0.6}, "N 2p": {"electrons_per_atom": 4.1, "centre_eV": -1.02, "lower_mark_eV": -2.3, "upper_mark_eV": -0.2}, "I 5p": {"electrons_per_atom": 5.3, "centre_eV": -1.76, "lower_mark_eV": -3.2, "upper_mark_eV": -0.5}, "Cl 3p": {"electrons_per_atom": 5.4, "centre_eV": -3.28, "lower_mark_eV": -4.1, "upper_mark_eV": -1.9}}, "shares_within_0.3_eV_of_the_valence_band_top_percent": {"N 2p": 55, "I 5p": 28, "Y 4d": 11, "Cl 3p": 4, "the rest": 3}, "shares_within_0.3_eV_of_the_conduction_band_bottom_percent": {"Y 4d": 70, "Cl 3p": 9, "I 5p": 6, "N 2p": 3, "the rest": 13}, "shares_of_the_highest_filled_state_percent": {"N 2p": 80, "Y 4d": 10, "Cl 3p": 3, "I 5p": 3, "the rest": 4}, "shares_of_the_lowest_empty_state_percent": {"Y 4d": 66, "Cl 3p": 10, "I 5p": 7, "N 2p": 2, "the rest": 16}}, "ground_state": {"method": "r²SCAN+rVV10", "program": "our DFT code", "energy_above_hull_meV_per_atom": 41, "magnetic_order": "none"}, "notes_on_the_results": {"notes": ["The remaining notes are on the crystal's structure and ground state.", "The crystal's relaxation moved far from the starting structure."]}, "run_times": {"this_property": ["Our DFT code, r²SCAN+rVV10 single point with density of states (12 atoms, 7×7×7 k-mesh, 15×15×15 k-mesh for the density of states): 3.0 min on 16 vCPUs (Intel Xeon)."]}}